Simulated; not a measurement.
{"formula": "Cs3RbH4", "space_group": "I4/mmm", "property": "electric field gradients and quadrupole couplings", "method": {"name": "r²SCAN+rVV10", "program": "dft", "known_error": "In our tests on 74 crystals, 83 quadrupole couplings of various elements lay typically 10% from the measured ones, and within 25% four times in five, though small ones can be far off."}, "notes": ["The gradients are for atoms at rest. Vzz is the tensor's principal value of largest size. A coupling is the size of eQVzz/h, for the isotope's tabulated quadrupole moment Q (Stone, IAEA, INDC(NDS)-0833, 2021). A site's number counts its element's sites in the structure's order.", "Our tests had no ²H.", "The remaining notes are on the crystal's structure and ground state.", "The gap in r²SCAN+rVV10 is typically 20 to 30% too narrow, by our tests."], "structure": {"cell": {"a": 6.217, "c": 12.435}, "sites": [["Cs", "2a", 0, 0, 0], ["Cs", "4d", 0, 0.5, 0.25], ["Rb", "2b", 0, 0, 0.5], ["H", "4c", 0, 0.5, 0], ["H", "4e", 0, 0, 0.2613]], "relaxed_in": "r²SCAN+rVV10", "starting_structure": "a calculated one from the Alexandria database"}, "values": {"sites": {"Cs1": {"Vzz_1e21_V_per_m2": 4.05, "asymmetry": 0.0, "isotope": "133Cs", "quadrupole_coupling_size_MHz": 0.336, "highest_NQR_line_MHz": 0.072}, "Cs2": {"Vzz_1e21_V_per_m2": -0.36, "asymmetry": 0.0, "isotope": "133Cs", "quadrupole_coupling_size_MHz": 0.03, "highest_NQR_line_MHz": 0.006}, "Rb": {"Vzz_1e21_V_per_m2": -2.13, "asymmetry": 0.0, "Vzz_axis": "along c (towards a neighbouring H)", "isotope": "87Rb", "quadrupole_coupling_size_MHz": 6.88, "highest_NQR_line_MHz": 3.44}, "H1": {"Vzz_1e21_V_per_m2": -0.021, "asymmetry": 0.11, "isotope": "2H", "quadrupole_coupling_size_MHz": 0.0015, "highest_NQR_line_MHz": 0.0011}, "H2": {"Vzz_1e21_V_per_m2": -0.007, "asymmetry": 0.0, "isotope": "2H", "quadrupole_coupling_size_MHz": 0.0005, "highest_NQR_line_MHz": 0.0003}}}, "ground_state": {"method": "r²SCAN+rVV10", "program": "dft", "energy_above_hull_meV_per_atom": 11, "magnetic_order": "none"}, "run_times": {"this_property": ["r²SCAN+rVV10 single point with electric field gradients (8 atoms, 144 k-points): 12 s on 4 vCPUs (Intel Xeon)."]}}